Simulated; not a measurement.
{"formula": "TaFe2", "space_group": "Fd-3m", "property": "magnetic moments under pressure", "method": {"name": "r²SCAN, from cells of slightly less and more volume with the shape and atoms relaxed, at 0 K", "program": "dft", "known_error": "In our tests of r²SCAN on three strongly magnetic metals, the net moment's fall with pressure was within 12% of the measured one in two of them, but three times too small in YFe₂, and in 29 crystals whose d ln m/d ln V was 1 or more, another meta-GGA found no magnetic order in half, and typically differed by a factor of two in the rest."}, "notes": ["The values leave out spin–orbit coupling.", "The remaining notes are on the crystal's structure and ground state.", "r²SCAN can give a metal moments that are too large, or that the real one lacks, and can choose the wrong order."], "structure": {"origin_choice": 2, "cell": {"a": 6.854}, "sites": [["Ta", "8a", 0.125, 0.125, 0.125], ["Fe", "16d", 0.5, 0.5, 0.5]], "relaxed_in": "r²SCAN", "starting_structure": "a calculated one from the Open Quantum Materials Database"}, "values": {"log_moment_slope_with_log_volume": 1.2, "hydrostatic_bulk_modulus_GPa": 198}, "ground_state": {"method": "r²SCAN", "program": "dft", "energy_above_hull_meV_per_atom": 0, "magnetic_order": "ferromagnetic"}, "notes_on_the_results": {"notes": ["With 2% less and more volume (steps of 0.02 in ln V), and the shape and atoms relaxed, in the same magnetic order, the pressure changes by +4.10 and −3.80 GPa, which is a bulk modulus of 198 GPa.", "The integral of the spin density's size, which is 1.82 μB per atom, changes by −2.46% when squeezed and by +2.33% when stretched, so d ln m/d ln V is 1.20. The net moment changes by −0.110 and +0.099 μB per formula unit."]}, "run_times": {"this_property": ["r²SCAN relaxation in a fixed cell, 3 runs (6 atoms, 10×10×10 k-mesh, spin-polarised, 1 step): 5 to 6 s each on 16 vCPUs (Intel Xeon), summing to 16 s."]}}